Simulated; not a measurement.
{"formula": "Ag2SnTeS2", "space_group": "Cmc2_1", "property": "surface energy and band edges", "of": {"face": "(1 1 0)", "termination": "AgSnTeS, with Ag at 1.82 Å beneath it as cut"}, "method": {"name": "r²SCAN+rVV10 on a slab, with HSE06 for the band edges that are marked so", "program": "dft", "known_error": "In our tests on ten faces, ionisation energies were on average 0.4 eV off in HSE06 and 0.8 in r²SCAN, and up to 1.1 and 1.7 too low (MgO), and seven faces' affinities 0.3 and 0.4 eV off on average, and up to 0.9 and 1.2; the surface energy is untested."}, "notes": ["The cut breaks 3.9 Ag–S (2.53 Å) and 3.9 Sn–Te (2.79 Å) bonds per nm², for the two new faces together.", "The slab is bare and stoichiometric. A learned potential (PET-OMat) chose its cut and starting positions, from which r²SCAN+rVV10 relaxed it, with its middle held. A reconstruction may have been missed.", "The values leave out spin–orbit coupling.", "The remaining notes are on the crystal's structure and ground state.", "r²SCAN+rVV10 puts Cu's and Ag's filled d levels too high, so such a compound's gap is typically 0.6 to 1.1 eV too narrow, and can close."], "caution": "Some of these results are doubtful; see the notes after them.", "structure": {"cell": {"a": 12.358, "b": 7.323, "c": 7.091}, "sites": [["Ag", "8b", 0.1831, 0.1474, 0], ["Sn", "4a", 0, 0.3117, 0.4404], ["Te", "4a", 0, 0.3203, 0.8373], ["S", "8b", 0.1658, 0.1672, 0.3528]], "relaxed_in": "r²SCAN+rVV10", "starting_structure": "a calculated one from the Alexandria database", "slab": {"atoms": 36, "thickness_A": 18.9, "surface_cell": {"a": 7.09, "b": 7.18, "gamma": 90.0}}}, "values": {"surface_energy_J_per_m2": 0.43, "ionisation_energy_eV": 5.39, "electron_affinity_eV": 4.87, "ionisation_energy_hse06_eV": 5.76, "electron_affinity_hse06_eV": 4.66, "gap_at_face_eV": 0.52, "tensile_surface_stress_averaged_over_directions_N_per_m": 0.5, "outer_atoms_move_out_from_slab_middle_A": {"Sn": -0.56, "Te": 0.5, "Ag": -0.73, "S": -0.08}}, "ground_state": {"method": "r²SCAN+rVV10", "program": "dft", "energy_above_hull_meV_per_atom": 79, "magnetic_order": "none"}, "notes_on_the_results": {"notes": ["Relaxing moves Ag atoms by up to 1.2 Å, so the values are of a face that has rearranged, and may no longer end as it was cut.", "Another cut of this face, which the learned potential puts about as low or lower, wasn't calculated to the end or failed a check."]}, "run_times": {"this_property": ["The learned potential PET-OMat, first guess at the structure, which DFT may not use (12 atoms): 10 s on 4 vCPUs (AMD EPYC).", "The learned potential PET-OMat, screening and relaxations of candidate slabs, 3 runs (at most 128 atoms): from 52 s (1 face) to 3.9 min (12 faces) on 16 vCPUs, summing to 5.8 min.", "r²SCAN+rVV10 relaxation in a fixed cell, 7 runs (cell with vacuum): from 20 s (24 atoms, 16 k-points, 6 steps) to 1.8 min (36 atoms, 16 k-points, 4 steps) on 16 vCPUs, summing to 6.2 min.", "r²SCAN+rVV10 single point, 8 runs (cell with vacuum): from 23 s (36 atoms, 16 k-points) to 98 s (60 atoms, 12 k-points) on 16 vCPUs (Intel Xeon), summing to 5.0 min.", "r²SCAN+rVV10 single point, 5 runs: from 35 s (24 atoms, 9 k-points, cell with vacuum) to 62 s (12 atoms, 120 k-points) on 4 vCPUs (Intel Xeon), summing to 3.9 min.", "r²SCAN+rVV10 single point with band energies, 3 runs (cell with vacuum): from 28 s (36 atoms, 16 k-points, bands at 16 k-points) to 3.6 min (60 atoms, 12 k-points, bands at 14 k-points) on 16 vCPUs, summing to 5.2 min.", "r²SCAN+rVV10 single point with band energies, 2 runs (12 atoms, bands at 1 k-point): 27 s (64 k-points) and 29 s (60 k-points) on 4 vCPUs (Intel Xeon).", "HSE06 single point with band energies (12 atoms, 60 k-points, bands at 1 k-point): 21 s on 16 vCPUs (AMD EPYC).", "HSE06 single point, 3 runs (cell with vacuum): from 78 s (36 atoms, 6 k-points) to 2.7 min (24 atoms, 9 k-points) on 16 vCPUs, summing to 5.5 min.", "Together these used 7.8 vCPU-hours.", "These runs were for 4 cuts of its faces together."]}}